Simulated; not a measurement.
{"formula": "K2NaOI", "space_group": "P4/mmm", "property": "electric field gradients and quadrupole couplings", "method": {"name": "r²SCAN+rVV10", "program": "dft", "known_error": "In our tests on 74 crystals, 83 quadrupole couplings of various elements lay typically 10% from the measured ones, and within 25% four times in five, though small ones can be far off."}, "notes": ["The gradients are for atoms at rest. Vzz is the tensor's principal value of largest size. A coupling is the size of eQVzz/h, for the isotope's tabulated quadrupole moment Q (Stone, IAEA, INDC(NDS)-0833, 2021).", "Spin–orbit coupling is left out, which can move the gradients at and beside I. In our tests it moved some heavy elements' by next to nothing, and Bi's in Bi₂Se₃ by over half.", "The remaining notes are on the crystal's structure and ground state.", "The gap in r²SCAN+rVV10 is typically 20 to 30% too narrow, by our tests."], "structure": {"cell": {"a": 5.367, "c": 4.562}, "sites": [["K", "2e", 0, 0.5, 0.5], ["Na", "1a", 0, 0, 0], ["O", "1b", 0, 0, 0.5], ["I", "1c", 0.5, 0.5, 0]], "relaxed_in": "r²SCAN+rVV10", "starting_structure": "a calculated one from the Alexandria database"}, "values": {"sites": {"K": {"Vzz_1e21_V_per_m2": -6.72, "asymmetry": 0.16, "isotope": "39K", "quadrupole_coupling_size_MHz": 9.8, "highest_NQR_line_MHz": 4.92}, "Na": {"Vzz_1e21_V_per_m2": -4.96, "asymmetry": 0.0, "isotope": "23Na", "quadrupole_coupling_size_MHz": 12.5, "highest_NQR_line_MHz": 6.23}, "O": {"Vzz_1e21_V_per_m2": 2.86, "asymmetry": 0.0, "isotope": "17O", "quadrupole_coupling_size_MHz": 1.77, "highest_NQR_line_MHz": 0.532}, "I": {"Vzz_1e21_V_per_m2": -6.21, "asymmetry": 0.0, "Vzz_axis": "along c", "isotope": "127I", "quadrupole_coupling_size_MHz": 103, "highest_NQR_line_MHz": 31.0}}}, "ground_state": {"method": "r²SCAN+rVV10", "program": "dft", "energy_above_hull_meV_per_atom": 49, "magnetic_order": "none"}, "notes_on_the_results": {"notes": ["By Löwdin's projections, I's p orbital along the axis of Vzz holds 1.91 electrons, and the two across it 1.89 each on average. These counts move charge from anions to cations, so they compare only between sites with like neighbours, and to about 0.03 electron. In our tests an imbalance of under 0.2 electron followed the gradient poorly."]}, "run_times": {"this_property": ["r²SCAN+rVV10 single point with electric field gradients (5 atoms, 288 k-points): 17 s on 4 vCPUs (Intel Xeon).", "r²SCAN+rVV10 single point (5 atoms, 288 k-points): 13 s on 4 vCPUs (Intel Xeon).", "Together these used 2.0 vCPU-minutes."]}}